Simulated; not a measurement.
{"formula": "Ba2MnTaO6", "space_group": "Pnma", "property": "magnetic ground state among collinear orders", "method": {"name": "r²SCAN+U (U = 1.7 eV on Mn)", "program": "dft", "known_error": "On oxides and halides with a U in our tests, it told rightly whether a magnet has a net moment or is an antiferromagnet in 158 of 184, missed measured ordered moments by 0.3 μB on average, and gave an order to 10 of 11 that really have none. Its competing phases and elements may have used any of our builds. Put on one zero, their energies agreed within 0.13 meV per atom in nine of ten, but about one magnetic run in fifty ended in another state."}, "notes": ["The moments are spins alone, and a site's is that within a sphere whose radius is about 0.4 of its atom's shortest bond.", "A label such as O3 counts that element's sites, in the structure's order.", "The values with spin–orbit coupling rest on a further run, with no atom moved and the spins started along c. All the others leave it out.", "In our tests on oxides, the gap in r²SCAN with a U missed measured ones by 0.5 eV on average, and was about as often too wide as too narrow."], "caution": "Some of these results are doubtful; see the notes after them.", "values": {"magnetic_order": "antiferromagnetic", "kind_of_order_is_decided_in_this_method": true, "net_moment_μB_per_formula_unit": 0.0, "site_moments_μB": {"Mn": [3.38, -3.38], "O3": [0.04, -0.04]}, "with_spin_orbit": {"sizes_of_spin_moments_μB": {"Mn": 3.38}}, "without_it_on_the_same_k_points": {"sizes_of_spin_moments_μB": {"Mn": 3.38}}, "list_of_orders": [{"order": "the ground state's order (spins opposed in all of the Mn–Mn pairs at 5.65 Å, all at 5.70 Å and 1/3 at 5.82 Å)", "energy_meV_per_magnetic_atom": -7.8}, {"order": "spins opposed in half of the Mn–Mn pairs at 5.65 Å, half at 5.70 Å and 5/6 at 5.82 Å", "energy_meV_per_magnetic_atom": -4.8}, {"order": "spins opposed in half of the Mn–Mn pairs at 5.65 Å, half at 5.70 Å and 1/6 at 5.82 Å", "energy_meV_per_magnetic_atom": -2.7}, {"order": "parallel spins", "energy_meV_per_magnetic_atom": 0}]}, "structure": {"cell": {"a": 11.618, "b": 7.94, "c": 5.831}, "sites": [["Ba", "8d", 0.1249, 0.0004, 0.2344], ["Mn", "4c", 0.3736, 0.25, 0.2358], ["Ta", "4c", 0.1253, 0.25, 0.7318], ["O", "4c", 0.0017, 0.25, 0.4822], ["O", "4c", 0.008, 0.25, 0.966], ["O", "4c", 0.2467, 0.25, 0.9565], ["O", "4c", 0.2494, 0.25, 0.4718], ["O", "8d", 0.1258, 0.5027, 0.7291]], "relaxed_in": "r²SCAN+U (U = 1.7 eV on Mn)", "starting_structure": "a calculated one from the Alexandria database"}, "ground_state": {"method": "r²SCAN+U", "program": "dft", "energy_above_hull_meV_per_atom": 3}, "notes_on_the_results": {"notes": ["By their coarse meshes of k-points, the list's energies can be several meV off.", "Spins are opposed in all of the Mn–Mn pairs at 5.65 Å and in all at 5.70 Å. The spins form alternating (010) layers, 4.0 Å apart.", "This is the lowest state found from 12 collinear starts. The list's distances and energies, per Mn, are from rougher runs with fewer k-points, on the structure relaxed from parallel spins. With the full k-points, and relaxed only where that promised a gain, this state lies 7.7 meV per Mn below parallel spins. Relaxing this order promised next to no gain, so its structure is the one to which the parallel start relaxed. In rougher runs, whose k-points may differ, another magnetic order lies only 3.0 meV per Mn above the one that is given, and has a gap in r²SCAN+U that is about 0.5 eV wider. The list leaves out further states, from +0.6 up.", "The electrons with a U may settle in several states, and this is the lowest that a search found in this cell."]}}